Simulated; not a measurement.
{"formula": "Zr6ZnBi", "space_group": "Pm-3", "property": "magnetic ground state among collinear orders", "method": {"name": "r²SCAN", "program": "dft", "known_error": "On metals with no moment on V to Ni or in an f shell in our tests, it told rightly whether a magnet has a net moment or is an antiferromagnet in 4 of 7, gave moments to 7 of 18 that have no magnetic order, and made weak magnets' moments several times too large. Its competing phases and elements may have used any of our builds. Put on one zero, their energies agreed within 0.13 meV per atom in nine of ten, but about one magnetic run in fifty ended in another state."}, "notes": ["The moments are spins alone, and a site's is that within a sphere whose radius is about 0.4 of its atom's shortest bond.", "The values with spin–orbit coupling rest on a further run, with no atom moved and the spins started along c. All the others leave it out.", "The polarisation is averaged over about 0.1 eV."], "caution": "Some of these results are doubtful; see the notes after them.", "structure": {"cell": {"a": 5.603}, "sites": [["Zr", "6f", 0.2426, 0, 0.5], ["Zn", "1a", 0, 0, 0], ["Bi", "1b", 0.5, 0.5, 0.5]], "relaxed_in": "r²SCAN", "starting_structure": "a calculated one from the Alexandria database"}, "values": {"magnetic_order": "ferromagnetic", "kind_of_order_is_decided_in_this_method": false, "net_moment_μB_per_formula_unit": 1.2, "magnetisation_T": 0.079, "site_moments_μB": {"Zr": 0.09}, "spin_polarisation_at_fermi_level_percent": 33, "with_spin_orbit": {"net_spin_moment_μB_per_formula_unit": 0.9}, "without_it_on_the_same_k_points": {"net_spin_moment_μB_per_formula_unit": 0.9}, "list_of_orders": [{"order": "parallel spins", "energy_meV_per_magnetic_atom": 0}, {"order": "no moments", "energy_meV_per_magnetic_atom": 4.1}]}, "ground_state": {"method": "r²SCAN", "program": "dft", "energy_above_hull_meV_per_atom": 92}, "notes_on_the_results": {"notes": ["By their coarse meshes of k-points, the list's energies can be several meV off.", "The magnetic order is undecided, since a rougher run with opposed spins, which are slight within the atomic spheres, ended near or below parallel spins and wasn't followed up. The values are for the lowest of the other states. DFT often gives a metal weak moments that the real one lacks, so this one's may not be real.", "No state is clearly lower than this one, of those found from seven collinear starts. The list's distances and energies, per Zr, are from rougher runs with fewer k-points, on the structure relaxed from parallel spins. With the full k-points, and relaxed only where that promised a gain, the best other state lies 5.1 meV per Zr higher. One rougher run, whose opposed spins are slight within the atomic spheres, ended 2.1 meV per Zr above parallel spins, and isn't counted among the other states. So parallel spins may lead by less or not at all."]}}